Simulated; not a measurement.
{"formula": "NaTlCe2Te4", "space_group": "P2/m", "property": "a calculation that gave no result", "of": {"calculation": "an absorption spectrum", "settings": {"gap": "HSE06", "wavelength": 589, "thickness": 500}}, "method": {"name": "an absorption spectrum, for the crystal as relaxed in r²SCAN+rVV10", "program": "dft"}, "notes": ["The remaining notes are on the crystal's structure and ground state.", "r²SCAN leaves the 4f electron of trivalent Ce at the Fermi level, which can make an insulator a metal. A partly filled 4f shell has several states in r²SCAN, and a calculation can end in one that is up to 0.1 eV per atom above the lowest.", "The ground state leaves out spin–orbit coupling, which may narrow its gap.", "r²SCAN+rVV10 can choose the wrong magnetic order, or give one to a crystal that really has none."], "caution": "The crystal's structure or ground state is in some doubt; see the notes after the results.", "structure": {"cell": {"a": 7.966, "b": 4.591, "c": 8.195, "beta": 108.94}, "sites": [["Na", "1a", 0, 0, 0], ["Tl", "1e", 0.5, 0.5, 0], ["Ce", "1f", 0, 0.5, 0.5], ["Ce", "1g", 0.5, 0, 0.5], ["Te", "2m", 0.2408, 0, 0.7294], ["Te", "2n", 0.2525, 0.5, 0.2667]], "relaxed_in": "r²SCAN+rVV10", "starting_structure": "a calculated one from the Alexandria database"}, "ground_state": {"method": "r²SCAN+rVV10", "program": "dft", "energy_above_hull_meV_per_atom": 12, "magnetic_order": "ferromagnetic", "kind_of_order_is_decided_in_this_method": false}, "notes_on_the_results": {"notes": ["The electrons settled in another state when the spectrum was calculated.", "The remaining notes are on the crystal's structure and ground state.", "The magnetic order is undecided, since the states that were compared may fill their orbitals differently.", "Beside the open 4f shell of trivalent Ce, the gap in r²SCAN+rVV10 usually opens at the 4f levels, and one of this size was typically a third of HSE06's in our tests."]}, "run_times": {"this_calculation": ["r²SCAN+rVV10 single point with independent-particle optics (8 atoms, 128 k-points, 1 k-point for the optics, 38 empty bands, spin-polarised): 7.1 min on 16 vCPUs (Intel Xeon)."]}}